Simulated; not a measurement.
{"formula": "SiC", "space_group": "R3m", "property": "large polarons", "method": {"name": "r²SCAN, by Fröhlich's model and Feynman's solution of it, from the band masses, the Born charges and the vibrations at Γ", "program": "our DFT code", "known_error": "In our tests on six simple semiconductors and halides, the electrons' coupling lay within 20% of the value that follows from measurements in five (listed by Devreese, arXiv:cond-mat/0004497) and was half of it in CuCl (whose measured phonon we took from memory), and holes, edges of d or f bands and compounds of Pb, Bi or Po weren't tested."}, "notes": ["Masses are in electron masses, at the polar phonons' energy from each band edge, and α is the Fröhlich coupling. The model leaves out short-range forces, which can trap a carrier whatever its α.", "Here k is in the reciprocal vectors of the cell that is given.", "The remaining notes are on the crystal's structure and ground state.", "The gap in r²SCAN is typically 20 to 30% too narrow, by our tests."], "caution": "The crystal's structure or ground state is in some doubt; see the notes after the results.", "values": {"electron_frohlich_coupling": 0.464, "electron_polaron_binding_meV": 56, "electron_polaron_mass_m_e": 0.59, "hole_frohlich_coupling": null, "hole_polaron_binding_meV": null, "hole_polaron_mass_m_e": null, "mean_longitudinal_polar_phonon_meV": 121}, "structure": {"cell": {"a": 3.078, "c": 128.457}, "sites": [["Si", "3a", 0, 0, 0], ["Si", "3a", 0, 0, 0.0392], ["Si", "3a", 0, 0, 0.0784], ["Si", "3a", 0, 0, 0.1177], ["Si", "3a", 0, 0, 0.1569], ["Si", "3a", 0, 0, 0.1961], ["Si", "3a", 0, 0, 0.2353], ["Si", "3a", 0, 0, 0.2745], ["Si", "3a", 0, 0, 0.3138], ["Si", "3a", 0, 0, 0.3922], ["Si", "3a", 0, 0, 0.4706], ["Si", "3a", 0, 0, 0.549], ["Si", "3a", 0, 0, 0.6275], ["Si", "3a", 0, 0, 0.6863], ["Si", "3a", 0, 0, 0.7647], ["Si", "3a", 0, 0, 0.8432], ["Si", "3a", 0, 0, 0.9216], ["C", "3a", 0, 0, 0.0147], ["C", "3a", 0, 0, 0.0539], ["C", "3a", 0, 0, 0.0931], ["C", "3a", 0, 0, 0.1324], ["C", "3a", 0, 0, 0.1716], ["C", "3a", 0, 0, 0.2108], ["C", "3a", 0, 0, 0.25], ["C", "3a", 0, 0, 0.2892], ["C", "3a", 0, 0, 0.3285], ["C", "3a", 0, 0, 0.4069], ["C", "3a", 0, 0, 0.4854], ["C", "3a", 0, 0, 0.5638], ["C", "3a", 0, 0, 0.6422], ["C", "3a", 0, 0, 0.701], ["C", "3a", 0, 0, 0.7795], ["C", "3a", 0, 0, 0.8579], ["C", "3a", 0, 0, 0.9363]], "relaxed_in": "r²SCAN", "starting_structure": "a measured one from the Crystallography Open Database"}, "ground_state": {"method": "r²SCAN", "program": "our DFT code", "energy_above_hull_meV_per_atom": 0, "magnetic_order": "none"}, "notes_on_the_results": {"notes": ["ε∞ is 6.62 and ε₀ is 9.96, and 1/ε∞ − 1/ε₀, as a mean over directions, is 0.0506. The longitudinal polar modes that screen most lie at about 121 meV.", "Electrons, at the zone-boundary point k = (0, 0.5, 1): the conductivity mass is 0.52, and α uses ⟨√m⟩² = 0.75. Summed over the polar modes, α is 0.46, and with a mean phonon of 121 meV the length √(ħ/2mω) is 6.5 Å. The polaron is bound by 56.4 meV, and its mass is 0.59. With the band's anisotropy, the coupling is taken to add to the polaron's mass as α = 0.69 would in a round band. By direction and band, the masses run from about 0.23 to 13 or more, so one mass stands for them only roughly.", "Holes, at Γ: the conductivity mass is 0.027, and α uses ⟨√m⟩² = 2.7, over 2 bands. Summed over the polar modes, α is 0.89, and with a mean phonon of 121 meV the length √(ħ/2mω) is 3.4 Å. That is only a few atomic spacings, so the model's values are rough. The polaron is bound by 109 meV, and its mass is 0.028. With the band's anisotropy, the coupling is taken to add to the polaron's mass as α = 0.15 would in a round band. By direction and band, the masses run from about 1.2 to 82 or more, so one mass stands for them only roughly. None of these numbers for the holes counts as a value, since in some directions their band turns back short of the energy at which its mass is fitted, which can make the conductivity mass several times too light.", "The remaining notes are on the crystal's structure and ground state.", "Another structure of this formula is level with the crystal within the error of its estimate. The estimate rests on a stored DFT result in VASP's r²SCAN, shifted by a fit to the scale of our DFT code's r²SCAN. Only the shift depends on a structure that a learned potential relaxed."]}, "run_times": {"this_property": ["Our DFT code, r²SCAN DFPT Γ-point phonons, permittivity and Born charges with their ground state (34 atoms, 64 k-points, further k-points of its own for the field's response): 3.0 min on 16 vCPUs (AMD EPYC).", "Our DFT code, r²SCAN single point with band energies, 2 runs (34 atoms, 64 k-points): 19 s (bands at 56 k-points) and 27 s (bands at 98 k-points) on 16 vCPUs (AMD EPYC).", "Together these used 59 vCPU-minutes."]}}